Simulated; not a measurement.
{"formula": "Ca6Pd2AuN", "space_group": "P2_1/c", "property": "electric field gradients and quadrupole couplings", "method": {"name": "r²SCAN", "program": "dft", "known_error": "These runs use's own PAW data, which differ from the ground state's."}, "notes": ["The gradients are for atoms at rest. Vzz is the tensor's principal value of largest size. A coupling is the size of eQVzz/h, for the isotope's tabulated quadrupole moment Q (Stone, IAEA, INDC(NDS)-0833, 2021). A site's number counts its element's sites in the structure's order.", "Spin–orbit coupling is left out, which can move the gradients at and beside Au. In our tests it moved some heavy elements' by next to nothing, and Bi's in Bi₂Se₃ by over half."], "caution": "Some of these results are doubtful; see the notes after them.", "values": {"sites": {"Ca1": {"Vzz_1e21_V_per_m2": -4.25, "asymmetry": 0.11, "isotope": "43Ca", "quadrupole_coupling_size_MHz": 4.2, "highest_NQR_line_MHz": 0.898}, "Ca2": {"Vzz_1e21_V_per_m2": -4.82, "asymmetry": 0.27, "isotope": "43Ca", "quadrupole_coupling_size_MHz": 4.76, "highest_NQR_line_MHz": 1.01}, "Ca3": {"Vzz_1e21_V_per_m2": -4.75, "asymmetry": 0.63, "isotope": "43Ca", "quadrupole_coupling_size_MHz": 4.68, "highest_NQR_line_MHz": 0.962}, "Pd": {"Vzz_1e21_V_per_m2": null}, "Au": {"Vzz_1e21_V_per_m2": -6.01, "asymmetry": 0.15, "Vzz_axis": "at 62° to its shortest bond (to Ca)", "isotope": "197Au", "quadrupole_coupling_size_MHz": 79.5, "highest_NQR_line_MHz": 39.9}, "N": {"Vzz_1e21_V_per_m2": 0.91, "asymmetry": 0.72, "isotope": "14N", "quadrupole_coupling_size_MHz": 0.45, "highest_NQR_line_MHz": 0.418}}}, "structure": {"cell": {"a": 6.8, "b": 7.477, "c": 11.633, "beta": 122.38}, "sites": [["Ca", "4e", 0.1434, 0.1569, 0.4398], ["Ca", "4e", 0.2879, 0.7092, 0.4325], ["Ca", "4e", 0.4144, 0.0464, 0.2732], ["Pd", "4e", 0.1984, 0.106, 0.7395], ["Au", "2a", 0, 0, 0], ["N", "2d", 0.5, 0, 0.5]], "relaxed_in": "r²SCAN", "starting_structure": "a calculated one from the Alexandria database"}, "ground_state": {"method": "r²SCAN", "program": "dft", "energy_above_hull_meV_per_atom": 81, "magnetic_order": "none"}, "notes_on_the_results": {"notes": ["In 10²¹ V/m², Vzz comes out as +5.16 (asymmetry 0.92) at Pd. That isn't given as a value, since it's what is left of large parts that cancel, on which our codes have disagreed.", "At Au, a coarser mesh of k-points changes the gradient by 8%.", "Among the atoms of Au, Vzz lies along 2 different directions.", "By Löwdin's projections in the DFT code, Au's d orbitals hold 9.69 electrons, and dxy + dx²−y² − (dxz + dyz)/2 − dz² is −0.01, with z along the axis of Vzz. These counts move charge from anions to cations, so they compare only between sites with like neighbours, and to about 0.03 electron. A positive imbalance makes Vzz more positive, but uneven p orbitals, which aren't counted, often outweigh it.", "The gradient at Au is less sure than the known error says. Those of linear gold(I) were 11 to 38% too small, and those of square-planar gold(III) up to 1.9 mm/s off, most of all where the measured one is near zero.", "At Ca1, Ca2, Ca3 and N, a coarser mesh of k-points may change the gradient by up to a quarter, or by 0.04 × 10²¹ V/m² where it is small.", "Where the asymmetry is near 1, Vzz's sign and axis say little."]}, "run_times": {"this_property": ["r²SCAN single point with electric field gradients (20 atoms, 420 k-points): 69 s on 16 vCPUs (Intel Xeon).", "r²SCAN single point with electric field gradients on a coarser k-mesh as a check (20 atoms, 200 k-points): 4.0 min on 4 vCPUs (Intel Xeon).", "r²SCAN single point (20 atoms, 200 k-points): 50 s on 16 vCPUs (Intel Xeon).", "Together these used 48 vCPU-minutes."]}}